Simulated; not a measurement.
{"formula": "Sr6Ga3O", "space_group": "Cmc2_1", "property": "Bader charges", "method": {"name": "r²SCAN, with Bader's analysis of the density", "program": "our DFT code", "known_error": "In our tests on over 100 crystals, our DFT code's and VASP's mean charges of an element differed by 0.01 e in the median, and by about 0.3 e at most, in perchlorates, where our DFT code's match a calculation with all the electrons."}, "notes": ["Sites are numbered by element in the order of the structure's list, and are given only where an element's atoms differ by 0.05 e or more.", "A Bader charge is not an oxidation state: in a salt it's usually smaller, and in an alloy it also counts how the atoms share the space.", "Our own script averages the atoms' charges, and gives any maximum of the density on a bond between two like atoms of a non-metal or metalloid to those atoms.", "Electrons between the atoms, as in an electride, count as an atom's unless the density has a maximum there.", "The remaining notes are on the crystal's structure and ground state.", "r²SCAN can give a metal moments that are too large, or that the real one lacks, and can choose the wrong order."], "caution": "The crystal's structure or ground state is in some doubt; see the notes after the results.", "structure": {"cell": {"a": 11.355, "b": 16.598, "c": 7.414}, "sites": [["Sr", "4a", 0, 0.0802, 0], ["Sr", "4a", 0, 0.2636, 0.2878], ["Sr", "8b", 0.1562, 0.2732, 0.8052], ["Sr", "8b", 0.1875, 0.4829, 0.2737], ["Ga", "4a", 0, 0.4081, 0.5649], ["Ga", "8b", 0.1125, 0.1085, 0.5048], ["O", "4a", 0, 0.2254, 0.9841]], "relaxed_in": "r²SCAN", "starting_structure": "a calculated one from the Alexandria database"}, "values": {"mean_charges_e": {"Sr": 1.25, "Ga": -1.98, "O": -1.57}, "charges_of_unlike_sites_e": {"Sr1": 1.37, "Sr2": 1.25, "Sr3": 1.29, "Sr4": 1.17, "Ga1": -2.39, "Ga2": -1.78}, "mean_basin_volumes_Å3": {"Sr": 26.0, "Ga": 57.4, "O": 21.1}}, "ground_state": {"method": "r²SCAN", "program": "our DFT code", "energy_above_hull_meV_per_atom": 112, "magnetic_order": "antiferromagnetic"}, "notes_on_the_results": {"notes": ["The remaining notes are on the crystal's structure and ground state.", "In its magnetic order, a distortion shifts atoms by up to 0.01 Å, which is averaged out in the structure that is given."]}, "run_times": {"this_property": ["Our DFT code, r²SCAN single point with Bader charges, with its SCF unconverged (40 atoms, 126 k-points, spin-polarised): 79 min on 16 vCPUs (AMD EPYC).", "Our DFT code, r²SCAN single point with Bader charges (40 atoms, 126 k-points, spin-polarised): 27 min on 32 vCPUs (AMD EPYC).", "Together these used 35 vCPU-hours."]}}